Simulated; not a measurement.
{"formula": "YMnNi4", "space_group": "F-43m", "property": "orbital make-up of the electronic states", "method": {"name": "r²SCAN, with Löwdin's projections of the states", "program": "our DFT code", "known_error": "In our tests on 61 crystals, our DFT code and VASP agreed within 0.05 eV on a centre and 1 point on a share nine times in ten, but another choice of orbitals often changes a share by 10 to 60% of itself, and typically moves a centre by 0.1 eV, or by 0.3 for an early metal's d and 0.7 for a metal's p."}, "notes": ["Our DFT code projects the states on free atoms' orbitals, made orthogonal by Löwdin's method, and our own script averages over energy, so counts and shares are approximate.", "A shell's centre is the mean energy of the middle 80% of its filled states, over all its element's atoms, and its marks are the means around their 10% and 90% points. Its count includes its share of the bonds, so a formally empty shell has one too.", "Energies are from the Fermi level, and states are counted down to −12 eV, or −17 for Y 4d. A shell may have gaps between its marks, so its centre is a mean and needn't be a level. Weight in a distant band can pull a mark far out, and the centre too.", "Densities of states are of both spins, and are converged to about 5%, except beside narrow peaks and in dips. Those at the Fermi level are averaged over about 0.1 eV, so beside a steep edge they take in its tail.", "The rest of the states lies in shells that aren't named, such as most elements' outer s, or in no orbital, as between the atoms. Most metals' empty p shells aren't projected on, so their neighbours' counts and shares take in part of that weight.", "The d shell of Y is wide enough to take in part of the neighbours' states, so its weight in the filled states and at the Fermi level can be too high.", "The remaining notes are on the crystal's structure and ground state.", "A real form can lie above another if it is made at high pressure or temperature. DFT can also misrank two forms, as r²SCAN puts rutile above anatase, and hcp Co above bcc.", "r²SCAN can give a metal moments that are too large, or that the real one lacks, and can choose the wrong order."], "caution": "The crystal's structure or ground state is in some doubt; see the notes after the results.", "values": {"filled_shells": {"Y 4d": {"electrons_per_atom": 2.6, "centre_eV": -2.72, "lower_mark_eV": -4.9, "upper_mark_eV": -0.6}, "Mn 3d": {"electrons_per_atom": 5.5, "centre_eV": -3.29, "lower_mark_eV": -4.3, "upper_mark_eV": -1.5}, "Ni 3d": {"electrons_per_atom": 8.9, "centre_eV": -1.94, "lower_mark_eV": -3.5, "upper_mark_eV": -0.7}}, "states_at_the_fermi_level_per_eV_per_atom": 0.82, "mean_states_per_eV_per_atom_in_ranges_from_the_fermi_level": {"−1.5 to 0 eV": 1.67, "−0.3 to 0 eV": 0.7, "0 to 0.3 eV": 0.57, "0 to 1.5 eV": 0.66}, "shares_at_the_fermi_level_percent": {"Ni 3d": 71, "Y 4d": 8, "Mn 3d": 5, "the rest": 16}, "states_at_the_fermi_level_per_eV_per_atom_of_its_element": {"Y 4d": 0.4, "Mn 3d": 0.24, "Ni 3d": 0.87}}, "structure": {"cell": {"a": 6.887}, "sites": [["Y", "4a", 0, 0, 0], ["Mn", "4c", 0.25, 0.25, 0.25], ["Ni", "16e", 0.6238, 0.6238, 0.6238]], "relaxed_in": "r²SCAN", "starting_structure": "a calculated one from the Materials Project"}, "ground_state": {"method": "r²SCAN", "program": "our DFT code", "energy_above_hull_meV_per_atom": 15, "magnetic_order": "ferromagnetic"}, "notes_on_the_results": {"notes": ["Within 1.5 eV of the Fermi level the density of states, per eV and atom and averaged over about 0.1 eV, is highest (2.68) at −1.25 eV. Within 1.5 eV of the Fermi level it is lowest (0.42) at +1.00 eV.", "The remaining notes are on the crystal's structure and ground state.", "Another structure of this formula, one built by analogy with a form of LaNi₄Pt, in space group Cmmm, lies 9 meV per atom below the crystal."]}, "run_times": {"this_property": ["Our DFT code, r²SCAN single point with density of states (6 atoms, 9×9×9 k-mesh, 17×17×17 k-mesh for the density of states, spin-polarised): 48 s on 4 vCPUs (AMD EPYC)."]}}